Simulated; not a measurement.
{"formula": "YCoNi2", "space_group": "R-3m", "property": "plasma frequency and Fermi velocity", "method": {"name": "r²SCAN", "program": "The DFT code and BoltzTraP2 26.3.1", "known_error": "In our tests on 28 metals, its plasma frequencies missed the measured ones by 13% in the median and were mostly too high, most of all in the magnets Fe and FeSn, at 1.7 and 2.6 times the measured."}, "notes": ["BoltzTraP2 interpolated the bands from 826 irreducible k-points. The sums over the Fermi surface are at 300 K, without spin–orbit coupling. The plasma frequency is Drude's, unscreened. All electrons are taken to have one mean free path λ, which isn't calculated. Correlations that make electrons heavier are left out.", "These are the figures of the magnetic order that is given, and can change much with that order.", "The remaining notes are on the crystal's structure and ground state.", "r²SCAN puts the magnetic metals Cr, Fe and Co too low in energy beside many of their compounds, so one that has been made can seem unstable, most of all where that element is among its competing phases.", "r²SCAN can give a metal moments that are too large, or that the real one lacks, and can choose the wrong order."], "structure": {"cell": {"a": 4.954, "c": 24.308}, "sites": [["Y", "3a", 0, 0, 0], ["Y", "6c", 0, 0, 0.1385], ["Co", "3b", 0, 0, 0.5], ["Co", "6c", 0, 0, 0.3308], ["Ni", "18h", 0.1651, 0.8349, 0.4137]], "relaxed_in": "r²SCAN", "starting_structure": "a calculated one from the Open Quantum Materials Database"}, "values": {"plasma_frequency_eV": 2.77, "rms_fermi_velocity_1e5_m_per_s": 2.12, "resistivity_times_mean_free_path_1e-16_ohm_m2": 17.3, "lowest_plasma_frequency_eV": 2.7, "highest_plasma_frequency_eV": 2.9, "resistivity_times_mean_free_path_along_best_axis_1e-16_ohm_m2": 16.9, "resistivity_times_mean_free_path_along_worst_axis_1e-16_ohm_m2": 18.3, "spin_polarisation_of_current_percent": 39}, "ground_state": {"method": "r²SCAN", "program": "dft", "energy_above_hull_meV_per_atom": 56, "magnetic_order": "ferromagnetic"}, "notes_on_the_results": {"notes": ["The plasma frequency is 2.70 eV in the ab plane and 2.90 along c, with a root mean square of 2.77.", "The resistivity times λ is 16.9 × 10⁻¹⁶ Ω m² in the ab plane and 18.3 along c, with a harmonic mean of 17.3.", "The mean plasma frequency is 2.31 eV for the majority spin and 1.53 eV for the minority spin, which add in squares. In these sums the two spins have 0.21 and 0.73 states per eV and atom, with root-mean-square velocities of 3.76 and 1.32 × 10⁵ m/s. With one relaxation time, the current's spin polarisation is 39%, in favour of the majority spin."]}, "run_times": {"this_property": ["r²SCAN single point with band energies, 10 runs (12 atoms, 500 k-points, spin-polarised): from 16 s (bands at 198 k-points) to 86 s (bands at 320 k-points) on 16 vCPUs, summing to 8.0 min.", "BoltzTraP2, band interpolation and Boltzmann transport, 4 runs (12 atoms, 18 bands): from 6 s (58 irreducible k-points) to 10 s (826 irreducible k-points) on 4 vCPUs (Intel Xeon), summing to 29 s.", "Together these used 2.2 vCPU-hours."]}}